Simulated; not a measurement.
{"formula": "RbAgAl2Cl8", "space_group": "P-3", "property": "relaxed structure and formation energy", "method": {"name": "r²SCAN+rVV10", "program": "dft"}, "notes": ["A learned potential took the relaxation's first steps, and DFT finished it. No distortion of lower symmetry was looked for, except any that an order of spins or orbitals brings, so the crystal may be unstable against one.", "The hull is built from a list of measured and predicted phases of these elements, in the same method. Most of those were relaxed by a learned potential and then loosely by DFT, which in a few left the potential's cell as it was.", "In our tests the cohesive energies of 22 transition metals missed by 0.4 eV per atom on average, and a compound carries its elements' errors in proportion.", "A label such as Cl1 counts that element's sites, in the structure's order.", "The formation energy is relative to bcc Rb, fcc Ag, fcc Al and Cl₂ molecules.", "Our list of phases has no other structure of this formula, so none was compared.", "r²SCAN+rVV10 puts Cu's and Ag's filled d levels too high, so such a compound's gap is typically 1 to 2 eV too narrow, and can close."], "values": {"formation_energy_eV_per_atom": -1.785, "energy_above_hull_meV_per_atom": 0, "cohesive_energy_eV_per_atom": 3.62, "band_gap_eV": 4.32, "gap_is_direct": false, "least_direct_gap_eV": 4.42, "density_g_per_cm3": 2.8, "volume_Å3_per_atom": 26.28, "magnetic_order": "none", "dimensions_of_bonding": 3, "is_polar": false, "nearest_neighbours_Å": {"Al–Cl": 2.14, "Ag–Cl": 2.73, "Rb–Cl": 3.63}, "neighbours": {"Rb": "12 Cl (6 at 3.63 and 6 at 3.64 Å) [RbCl₁₂ cuboctahedron]", "Ag": "6 Cl at 2.73 Å [AgCl₆ octahedron, angles 87 to 93°]", "Al": "4 Cl (1 at 2.14 and 3 at 2.15 Å) [AlCl₄ tetrahedron]", "Cl1": "1 Al at 2.14 Å and 3 Rb at 3.64 Å", "Cl2": "1 Al at 2.15 Å, 1 Ag at 2.73 Å (Al–Cl–Ag 124°) and 1 Rb at 3.63 Å"}, "lowest_mixture_of_other_formulas": [{"formula": "AgAlCl4", "space_group": "P2_1/c", "share_of_atoms": 0.5, "formation_energy_eV_per_atom": -1.464, "structure_is_from": "our own calculations"}, {"formula": "RbAlCl4", "space_group": "Pnma", "share_of_atoms": 0.5, "formation_energy_eV_per_atom": -2.105, "structure_is_from": "the Materials Project"}], "energy_above_that_mixture_meV_per_atom": -1}, "structure": {"cell": {"a": 6.304, "c": 9.164}, "sites": [["Rb", "1a", 0, 0, 0], ["Ag", "1b", 0, 0, 0.5], ["Al", "2d", "1/3", "2/3", 0.2473], ["Cl", "2d", "1/3", "2/3", 0.0133], ["Cl", "6g", 0.0057, 0.3451, 0.3184]], "relaxed_in": "r²SCAN+rVV10", "before_relaxation": {"source": "a calculated one from the Alexandria database", "space_group": "P-3", "cell": {"a": 6.553, "c": 9.652}, "sites": [["Rb", "1a", 0, 0, 0], ["Ag", "1b", 0, 0, 0.5], ["Al", "2d", "1/3", "2/3", 0.2515], ["Cl", "2d", "1/3", "2/3", 0.0279], ["Cl", "6g", 0.0247, 0.3462, 0.3195]]}}, "notes_on_the_results": {"notes": ["Through its 6 Cl, Ag shares corners with 6 Al. Through its 4 Cl, Al shares corners with 3 Ag. That count leaves out Rb.", "The relaxed crystal is itself among the listed phases, one from Alexandria.", "No moments survive from a start with parallel spins.", "The band gap is indirect, from M to Γ. The least direct gap lies at Γ."], "on_the_method": {"known_error": "On compounds with a large volume per atom in our tests, it missed measured formation enthalpies by 0.06 eV per atom and volumes by 1.7% on average. Its competing phases and elements may have used any of our builds. Put on one zero, their energies agreed within 0.13 meV per atom in nine of ten, but about one magnetic run in fifty ended in another state."}}, "run_times": {"relaxation_and_ground_state": ["The learned potential PET-MAD, first guess at the structure, which DFT may not use (12 atoms): 22 s on 4 vCPUs (Intel Xeon).", "r²SCAN+rVV10 single point (12 atoms, 24 k-points, spin-polarised): 7 s on 4 vCPUs (Intel Xeon).", "r²SCAN+rVV10 single point (12 atoms, 150 k-points): 7 s on 16 vCPUs (Intel Xeon).", "r²SCAN+rVV10 relaxation (12 atoms, 24 k-points, 7 steps): 12 s on 4 vCPUs (Intel Xeon).", "r²SCAN+rVV10 single point with band energies (12 atoms, 36 k-points, bands at 39 k-points): 7 s on 16 vCPUs (Intel Xeon).", "r²SCAN+rVV10 single point with band energies (12 atoms, 36 k-points, bands at 10 k-points): 10 s on 4 vCPUs (Intel Xeon).", "Together these used 7.1 vCPU-minutes."]}}